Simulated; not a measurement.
{"formula": "BaSe3", "space_group": "P2_12_12", "property": "band gap", "method": {"name": "HSE06, without phonons or spin–orbit coupling, but for the values that name the coupling", "program": "dft", "known_error": "In our tests on 150 semiconductors to which it gave 1 to 4 eV, HSE06 missed the measured gap by 0.3 eV on average, and was up to about 1 eV too narrow in ionic ones."}, "notes": ["HSE06's band edges were sought on its k-mesh, at points where the ground state's bands lie at or near their edges, and where its own levels pointed to a narrower gap. So a place that symmetry doesn't fix is usually taken from those bands, and is only rough.", "Coordinates of k are in the reciprocal axes of the conventional cell."], "caution": "The crystal's structure or ground state is in some doubt; see the notes after the results.", "structure": {"cell": {"a": 8.625, "b": 10.476, "c": 5.327}, "sites": [["Ba", "2a", 0, 0, -0.0057], ["Ba", "2b", 0, 0.5, 0.0068], ["Se", "4c", 0.1711, 0.7814, 0.4207], ["Se", "4c", 0.2479, 0.7496, 0.9941], ["Se", "4c", 0.2421, 0.0021, 0.4829]], "relaxed_in": "r²SCAN+rVV10", "starting_structure": "a guess, made by putting other elements into another crystal's structure, and relaxing or resizing it with learned potentials"}, "values": {"band_gap_eV": 1.18, "gap_type": "indirect", "valence_top_at": "near k = (0.2, 0.33, 0.5)", "conduction_bottom_at": "zone-boundary point k = (0, 0, 0.5)", "least_direct_gap_eV": 1.32, "least_direct_gap_at": "zone-boundary point k = (0, 0, 0.5)", "band_gap_with_spin_orbit_eV": 1.16}, "measured": ["Measured on BaSe3 (P-421m): band gap 1.6 eV (powder, optical absorption edge).", "Measured on BaSe3 (P-421m): smallest direct gap 1.7 eV (powder, optical absorption edge)."], "ground_state": {"method": "r²SCAN+rVV10", "program": "dft", "energy_above_hull_meV_per_atom": 53, "band_gap_eV": 0.67, "magnetic_order": "none"}, "notes_on_the_results": {"notes": ["At their nearest, the two edges' k-points lie 0.25 Å⁻¹ apart.", "The gap with spin–orbit coupling is HSE06's, less the 0.02 eV that the coupling takes from the gap in r²SCAN on this structure.", "The remaining notes are on the crystal's structure and ground state.", "The crystal lies 53 meV per atom above another structure of this formula, a measured one (COD 7221478) in space group P-42_1m."]}, "run_times": {"this_property": ["HSE06 single point with band energies (16 atoms, 32 k-points, bands at 2 k-points): 35 s on 32 vCPUs (AMD EPYC).", "r²SCAN single point, 2 runs (16 atoms): 18 s (24 k-points) and 34 s (90 k-points) on 4 vCPUs (AMD EPYC).", "r²SCAN single point with band energies, 2 runs (16 atoms, 54 k-points): 19 s (bands at 26 k-points) and 34 s (bands at 86 k-points) on 16 vCPUs (AMD EPYC).", "r²SCAN single point with band energies (16 atoms, 54 k-points, bands at 7 k-points): 36 s on 4 vCPUs (AMD EPYC).", "r²SCAN+SOC single point with band energies (16 atoms, 36 k-points, with a search for the band edges over many further k-points): 2.0 min on 16 vCPUs (AMD EPYC).", "Together these used 71 vCPU-minutes.", "Of these, the runs added for a study of the band edges with spin–orbit coupling (methods run: r²SCAN, r²SCAN+SOC) used 53 vCPU-minutes.", "A calculation may also rest on runs that weren't added for it."]}}